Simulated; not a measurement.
{"material": "amorphous In₃₆Zn₃₆Ge₂₈ oxide", "nominal_atomic_percent": {"Ge": 11.38, "In": 14.63, "O": 59.35, "Zn": 14.63}, "how_its_cells_were_made": "The learned potential PET-MAD-S 1.6 cooled 6 melts of about 96 atoms (starting temperature 3500 to 3900 K) at 76 to 86 K/ps, with its pressure corrected to DFT's, to 45% of their starting temperature, and then to 300 K in a few ps. VASP, in r²SCAN+rVV10 without spin, then relaxed each glass's atoms and volume at 0 K. Springs kept the hot anions from pairing. So fast a quench leaves more disorder than a real glass has, and the composition may really crystallise or unmix.", "cell": "Number 3 of 6. One cell's values scatter about the glass's.", "atoms_in_the_cell": {"Ge": 11, "In": 14, "O": 57, "Zn": 14}, "structure": {"method": "A learned potential's quench, last relaxed in r²SCAN+rVV10 by our DFT code.", "cubic_cell_side_angstrom": 10.691, "positions_angstrom": {"Ge": [[1.89, 8.09, 9.64], [7.85, 4.42, 9.56], [7.1, 8.05, 8.62], [2.7, 5.49, 7.01], [2.67, 7.91, 5.09], [0.57, 1.52, 8.47], [7.67, 9.97, 6.23], [7.88, 6.82, 2.68], [2.69, 10.1, 1.24], [5.4, 5.92, 5.48], [4.48, 4.91, 2.48]], "In": [[9.01, 3.58, 6.4], [4.32, 8.9, 7.68], [10.52, 6.23, 0.73], [5.31, 8.8, 3.8], [10.51, 9.04, 2.98], [10.11, 6.43, 8.08], [0.01, 5.84, 4.38], [6.44, 1.36, 8.5], [5.91, 2.94, 5.12], [8.63, 3.53, 2.92], [3.74, 1.8, 2.81], [1.46, 2.84, 5.53], [0.3, 10.25, 6.0], [4.68, 6.17, 10.17]], "O": [[5.29, 2.3, 7.0], [9.45, 5.17, 9.61], [8.59, 6.98, 1.08], [8.2, 8.92, 9.63], [7.93, 2.75, 4.84], [3.46, 0.97, 0.94], [0.14, 10.53, 8.06], [3.88, 9.11, 2.03], [7.46, 5.24, 3.24], [1.34, 10.42, 2.28], [2.82, 7.02, 10.67], [4.44, 0.18, 8.26], [8.01, 3.6, 0.42], [3.01, 3.98, 6.2], [10.01, 0.21, 4.25], [9.19, 7.39, 3.84], [7.88, 3.29, 8.2], [9.54, 5.73, 6.17], [3.75, 7.3, 3.85], [9.11, 8.98, 6.2], [3.85, 9.18, 5.62], [4.92, 4.75, 4.21], [10.12, 1.59, 9.81], [0.88, 7.49, 2.09], [5.26, 2.57, 9.8], [10.47, 3.74, 4.75], [4.89, 3.3, 1.96], [6.49, 9.08, 7.25], [7.34, 1.8, 2.34], [8.03, 0.64, 7.25], [7.46, 0.71, 10.19], [1.22, 5.36, 7.99], [1.76, 6.42, 5.59], [0.97, 4.39, 0.27], [10.28, 5.01, 2.49], [2.77, 5.21, 2.4], [2.43, 8.09, 7.99], [5.2, 6.12, 1.47], [6.86, 10.18, 4.69], [1.16, 8.79, 4.75], [2.09, 2.2, 9.0], [8.01, 6.85, 7.79], [4.11, 6.6, 6.52], [6.34, 5.23, 9.37], [0.02, 2.6, 7.19], [2.15, 9.7, 10.3], [0.21, 7.56, 9.7], [6.39, 7.27, 5.02], [5.46, 7.9, 9.24], [6.79, 8.22, 2.44], [1.89, 2.54, 3.37], [8.97, 10.04, 1.9], [6.25, 4.74, 6.41], [4.62, 1.39, 4.55], [1.96, 0.9, 6.09], [3.66, 5.01, 8.65], [10.01, 2.31, 1.86]], "Zn": [[8.98, 10.67, 9.03], [8.11, 0.43, 3.49], [8.72, 1.08, 0.93], [0.43, 1.28, 3.02], [1.28, 3.98, 2.19], [3.85, 1.01, 6.44], [3.71, 1.37, 9.68], [8.24, 7.17, 5.74], [5.28, 3.97, 8.09], [6.33, 2.47, 0.75], [2.01, 4.16, 9.39], [7.87, 8.88, 0.84], [10.1, 3.25, 0.09], [2.83, 7.23, 2.03]]}}, "density": {"method": "The volume that VASP's r²SCAN+rVV10 gave after the learned potential's quench.", "known_error": "It was 4% from the measured density (root mean square) in 45 oxide glasses and dense films.", "g_per_cm3": 5.75}, "thermal_conductivity": {"method": "Calculated by the harmonic theory of Allen and Feldman, in r²SCAN+rVV10 without spin, by our plane-wave PAW DFT code. That relaxed the cell's atoms again at its volume, to 0.003 eV/Å, and found its force constants by perturbation theory, at 500 eV and Γ. They were interpolated to 4×4×4 wavevectors, with the long-ranged forces of the Born charges. A mode's diffusivity sums its couplings to the others by the heat flux, and we gave that sum's delta function a Gaussian's standard deviation of 1 meV, which is four spacings of the lower half of the modes. The modes have Bose–Einstein statistics, and the structure is frozen at every temperature. Anharmonicity, the long free paths of sound waves, any electrons' heat and a film's interfaces are left out.", "known_error": "It usually reads low, and it failed its check on films. For about 55 bulk oxide glasses at room temperature, it gave a median 0.8 of the measured value, and 0.65 to 1.1 for eight in ten. About a quarter of those were measured as diffusivities, which we multiplied by our own heat capacities. For 19 oxide and nitride films the median was 0.8 too, but that range was 0.5 to 1.6, and it predicted the changes between one laboratory's films no better than assuming none. In–Zn and In–Ga–Zn oxides read 0.45 to 0.75, and no oxide of Hf or Zr could be checked. Other temperatures are nearly unchecked, and the cold values can be much lower still, as Si₃N₄'s was at 100 K.", "at_300_k_w_per_m_k": 0.709, "along_x_y_and_z_at_300_k_w_per_m_k": [0.709, 0.683, 0.735], "by_temperature_w_per_m_k": {"100 K": 0.433, "150 K": 0.549, "200 K": 0.624, "250 K": 0.674, "300 K": 0.709, "400 K": 0.751, "500 K": 0.774, "600 K": 0.788}}, "dielectric_response": {"method": "Perturbation theory in r²SCAN+rVV10 by our DFT code, on a shifted 2×2×2 mesh, with the ions' part from the harmonic modes at Γ. One soft mode can dominate that part in a cell.", "known_error": "These weren't themselves checked against measurements. In 356 oxide cells both constants were a median 2% above those of a method in VASP, whose static constant erred by about 25% against measured oxides. That one was 1.6 to 1.8 times too high for five of nine films with much La or Zr, and only 0.4 to 0.6 of the four highest measured constants, those of Nb₂O₅, SrTa₂O₆, LaLuO₃ and a bismuth borate.", "electronic_dielectric_constant": 3.96, "static_dielectric_constant": 14.2, "mean_born_charges_e": {"Ge": 3.37, "In": 3.24, "O": -1.98, "Zn": 2.18}}, "run_times": ["r²SCAN+rVV10 relaxation, perturbation theory with a field and Allen–Feldman sums in our DFT code (96 atoms): 545 s on 16 vCPUs (AMD EPYC)."]}